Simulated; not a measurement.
{"formula": "Cu6IrO8Cl", "space_group": "Fm-3m", "property": "electric field gradients and quadrupole couplings", "method": {"name": "r²SCAN+U (U = 3 eV on Cu)", "program": "dft", "known_error": "In our tests on 74 crystals, none a known magnet or with a U, 83 quadrupole couplings lay typically 10% from the measured ones, but small ones can be far off, and in four salts with nearly degenerate d orbitals Fe's Mössbauer splittings were mostly 1.6 to 3 times too large."}, "notes": ["The gradients are for atoms at rest. Vzz is the tensor's principal value of largest size. A coupling is the size of eQVzz/h, for the isotope's tabulated quadrupole moment Q (Stone, IAEA, INDC(NDS)-0833, 2021).", "Spin–orbit coupling is left out, which can move the gradients at and beside Ir. In our tests it moved some heavy elements' by next to nothing, and Bi's in Bi₂Se₃ by over half.", "The gradients are those of the magnetic state, whose order, uneven filling of the orbitals or slight distortion can give a site a gradient or an asymmetry that the structure's symmetry forbids. Where it makes a site's atoms differ, the largest is given. An NQR line leaves out the hyperfine field of that order, which would split it.", "The remaining notes are on the crystal's structure and ground state.", "In our tests on ten oxides and oxychlorides of divalent Cu, the gap in r²SCAN with a U missed measured ones by 0.4 eV on average, and was from 1.0 too narrow to 0.4 too wide.", "r²SCAN+U can choose the wrong magnetic order, or give one to a crystal that really has none.", "Where Cu is beyond divalent, the gap and the moments can be false: r²SCAN with a U gave both to LaCuO₃, whose films are paramagnetic metals (Wang et al., arXiv:2504.07369, 2025)."], "caution": "The crystal's structure or ground state is in some doubt; see the notes after the results.", "structure": {"cell": {"a": 9.062}, "sites": [["Cu", "24d", 0, 0.25, 0.25], ["Ir", "4a", 0, 0, 0], ["O", "32f", 0.1347, 0.1347, 0.1347], ["Cl", "4b", 0.5, 0.5, 0.5]], "relaxed_in": "r²SCAN+U (U = 3 eV on Cu)", "starting_structure": "a calculated one, made by putting other elements into a structure from the Materials Project or the Crystallography Open Database and relaxing it with the learned potential PET-OMat"}, "values": {"sites": {"Cu": {"Vzz_1e21_V_per_m2": -8.04, "asymmetry": 0.63, "Vzz_axis": "along ⟨110⟩", "isotope": "63Cu", "quadrupole_coupling_size_MHz": 42.8, "highest_NQR_line_MHz": 22.8}, "Ir": {"Vzz_1e21_V_per_m2": null}, "O": {"Vzz_1e21_V_per_m2": 5.77, "asymmetry": 0.23, "isotope": "17O", "quadrupole_coupling_size_MHz": 3.57, "highest_NQR_line_MHz": 1.06}, "Cl": {"Vzz_1e21_V_per_m2": -0.092, "asymmetry": 0.0, "isotope": "35Cl", "quadrupole_coupling_size_MHz": 0.182, "highest_NQR_line_MHz": 0.091}}}, "ground_state": {"method": "r²SCAN+U", "program": "dft", "energy_above_hull_meV_per_atom": 0, "magnetic_order": "antiferromagnetic"}, "notes_on_the_results": {"notes": ["In 10²¹ V/m², Vzz comes out as +0.88 (asymmetry 0.00) at Ir. That isn't given as a value, since this run lacks the harder PAW data that we use for that element.", "By Löwdin's projections, Cu's d orbitals hold 9.29 electrons, and dxy + dx²−y² − (dxz + dyz)/2 − dz² is −0.60, with z along the axis of Vzz. These counts move charge from anions to cations, so they compare only between sites with like neighbours, and to about 0.03 electron. A positive imbalance makes Vzz more positive, but uneven p orbitals, which aren't counted, often outweigh it.", "The remaining notes are on the crystal's structure and ground state.", "In rougher runs, whose k-points may differ, another magnetic order lies only 0.8 meV per Cu above the one that is given, and has a gap in r²SCAN+U that is about 0.5 eV narrower.", "In its magnetic order, a distortion shifts atoms by up to 0.04 Å, which is averaged out in the structure that is given.", "The electrons with a U may settle in several states, and this is the lowest that a search found in this cell."]}, "run_times": {"this_property": ["r²SCAN+U single point with electric field gradients (32 atoms, 108 k-points, spin-polarised): 68 s on 16 vCPUs (Intel Xeon).", "r²SCAN+U single point (32 atoms, 108 k-points, spin-polarised): 62 s on 16 vCPUs (Intel Xeon).", "Together these used 35 vCPU-minutes."]}}